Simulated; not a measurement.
{"formula": "Si(CN2)2", "space_group": "Pn-3m", "property": "point defect", "of": {"defect": "S on N's site"}, "method": {"name": "r²SCAN supercell at one k-point, searched from several starting structures in PBEsol, corrected for its size, and set against HSE06's band edges", "program": "VASP 6.6.1, with our DFT code for the band edges and the permittivity, and pydefect 0.10.1 for the correction", "known_error": "Twenty donors' levels were 0.15 eV from measured ones on average, but the seven deeper than 0.1 eV were 0.4 off and the worst 1.4; formation energies were 0.5 eV off for Schottky and Frenkel pairs, nearly all in halides, and a like calculation of neutral oxygen vacancies was 0.8 eV off."}, "notes": ["Charges from +1 to −1 were calculated, in a supercell of 56 atoms whose images lie 11.5 Å apart. There, at one mean-value k-point, away from Γ, VASP relaxed six defect structures with PBEsol, and then, with r²SCAN, the best at each charge that the defect held. A relaxation stops, often at its first step in the second functional, once it is predicted to gain under 4 meV more in the first or 8 meV in the second, and that gain is counted. One that runs out of steps may have up to 50 meV left. The size correction (after Kumagai and Oba) uses a static permittivity of 4.5.", "Only the nearest neighbours are listed, so longer bonds may be left out.", "The remaining notes are on the crystal's structure and ground state.", "The gap in r²SCAN is typically 20 to 30% too narrow, by our tests."], "caution": "Some of these results are doubtful; see the notes after them.", "values": {"stable_charges": null, "transition_levels": null, "formation_energy_with_fermi_level_at_valence_band_top_eV": null, "formation_energy_with_fermi_level_in_mid_gap_eV": null}, "structure": {"origin_choice": 2, "cell": {"a": 6.641}, "sites": [["Si", "2a", 0.25, 0.25, 0.25], ["C", "4b", 0, 0, 0], ["N", "8e", 0.1043, 0.1043, 0.1043]], "relaxed_in": "r²SCAN", "starting_structure": "a calculated one from the Materials Project"}, "ground_state": {"method": "r²SCAN", "program": "our DFT code", "energy_above_hull_meV_per_atom": 222, "magnetic_order": "none"}, "notes_on_the_results": {"notes": ["The perfect crystal gains by a distortion that a defect or a carrier set off in another calculation, so it is probably unstable at 0 K, and these numbers are for the undistorted form.", "The band edges are HSE06's, by our DFT code, 5.6 eV apart. Aligned by the mean electrostatic potential, HSE06's valence-band top lies 0.55 eV below r²SCAN's, and its conduction-band bottom 0.19 eV above r²SCAN's, whose gap is 4.82 eV with the supercell's settings. Unless it is said below, a deep level stays put while those edges move, so its depth changes by that edge's shift.", "The defect's levels aren't settled, since at a charge of −1 the whole cell rearranged. Started from the same rearrangement, the perfect supercell gains nothing that matters in PBEsol, so the rearrangement is the defect's own, and reaches too far for this cell.", "The study goes on without counting those runs of the defect, so none of the numbers below is settled. That leaves no calculated state at a charge of −1, though one there may be stable. It may lie far lower, so any formation energy below may be far too high, and any charge beyond those that were calculated is a guess. As the Fermi level rises through the gap, the defect's charge goes from +1 to 0. (+1/0) lies 2.53 eV above the valence-band top and 3.04 eV below the conduction-band bottom. A missing state could only deepen the donor level.", "At a charge of +1, it has 1 C at 1.62 Å and 1 Si at 2.30 Å, where N had 1 C at 1.20 Å and 1 Si at 1.68 Å, and lies 1.4 Å off the site, and one N atom has moved 0.9 Å away from the defect's site. At a charge of 0, with one unpaired electron and 95% of the atoms' spin on one C, one N and one S, it has 1 C at 1.76 Å and 1 Si at 2.12 Å, where N had 1 C at 1.20 Å and 1 Si at 1.68 Å, and lies 1.2 Å off the site, and one N atom has moved 0.8 Å away from the defect's site.", "Formation energy, not settled: 2.10 eV with the Fermi level in mid-gap (−0.43 eV at the valence-band top and 2.10 eV at the conduction-band bottom), with chemical potentials, counted from the elements at 0 K, of 0.00 eV for S and 0.00 eV for N, in equilibrium with elemental C, elemental S and solid Si₃N₄ from the Materials Project. By these energies the crystal can't form from N₂ at 1000 K and 1 bar (−1.03 eV for N), so, of the growths that its competing phases allow, the one that needs the least of that gas is taken, whether or not it is the best. Where the energy is below zero, the defect would form until it had moved the Fermi level. These energies put the crystal 216 meV per atom above its competing phases of other formulas, so it is taken as level with them, which narrows the chemical potentials' range or fixes them.", "At a charge of +1 the defect can capture an electron from the conduction-band bottom, which frees 3.04 eV. Its luminescence isn't settled, since its levels aren't, so these numbers are only for information. The atoms then move, by 4.5 amu^½ Å in mass-weighted distance, and give 1.41 eV to phonons, so the emission peaks at 1.63 eV. Of that relaxation, 0.29 eV is the correction for the cell's size, mostly for the ions' polarisation beyond it. The motion and its forces are only those within the cell. By the forces that set off that motion, the phonons' mean energy is 105 meV, and so the Huang–Rhys factor is 13. That makes the band 0.90 eV wide at half its height in the cold, and 0.92 eV at 300 K. The two states' parabolas cross 0.47 eV up, which is the classical barrier to capture without light. Any error in HSE06's gap passes into these energies.", "At a charge of −1 at least one starting structure didn't settle, or rearranged the whole cell, and is left out.", "These further numbers aren't settled. A state at a charge of −1 isn't counted, since the whole cell rearranged. If it is counted, then by r²SCAN's own states, at +1, 0 and −1, (0/−1) lies 2.69 eV below the conduction-band bottom."]}, "run_times": {"this_property": ["Our DFT code, r²SCAN single point (14 atoms, 32 k-points): 8 s on 4 vCPUs (Intel Xeon Platinum 8375C).", "Our DFT code, HSE06 single point with band energies (14 atoms, 3×3×3 k-mesh, bands at 5 k-points): 19 s on 16 vCPUs (AMD EPYC).", "Our DFT code, r²SCAN single point with band energies (14 atoms, 54 k-points, bands at 4 k-points): 4 s on 4 vCPUs (Intel Xeon 6975P-C).", "Our DFT code, r²SCAN DFPT Γ-point phonons, permittivity and Born charges with their ground state (14 atoms, 32 k-points, further k-points of its own for the field's response): 32 s on 4 vCPUs (Intel Xeon 6975P-C).", "pydefect, finite-size charge corrections, 7 runs: 2 to 3 s each on 4 vCPUs (AMD EPYC), summing to 15 s.", "Its runs, timed or not, include those on the perfect crystal, and any on an element, but not those behind its hull of competing phases."]}}